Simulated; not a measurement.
{"formula": "CsBSe3", "space_group": "Cc", "property": "relaxed structure and formation energy", "method": {"name": "r²SCAN+rVV10", "program": "dft"}, "notes": ["A learned potential took the relaxation's first steps, and DFT finished it. No distortion of lower symmetry was looked for, except any that an order of spins or orbitals brings, so the crystal may be unstable against one.", "The hull is built from a list of measured and predicted phases of these elements, in the same method. Most of those were relaxed by a learned potential and then loosely by DFT, which in a few left the potential's cell as it was.", "A label such as Se1 counts that element's sites, in the structure's order.", "The formation energy is relative to bcc Cs, α-rhombohedral B and trigonal Se.", "The gap in r²SCAN+rVV10 is typically 20 to 30% too narrow, by our tests."], "caution": "Some of these results are doubtful; see the notes after them.", "values": {"formation_energy_eV_per_atom": -0.7, "energy_above_hull_meV_per_atom": 6, "cohesive_energy_eV_per_atom": 3.74, "band_gap_eV": 1.95, "gap_is_direct": false, "least_direct_gap_eV": 2.09, "density_g_per_cm3": 4.44, "volume_Å3_per_atom": 28.49, "magnetic_order": "none", "dimensions_of_bonding": 3, "is_polar": true, "nearest_neighbours_Å": {"B–Se": 2.04, "Cs–Se": 3.61}, "neighbours": {"Cs": "12 Se at 3.61 to 4.36 Å [1 more Se at 5.15 Å]", "B": "4 Se (2 at 2.04, 1 at 2.07 and 1 at 2.10 Å)", "Se1": "2 B at 2.04 and 2.07 Å (99° apart) and 4 Cs at 3.61 to 4.36 Å", "Se2": "1 B at 2.10 Å, 1 Se at 2.37 Å (B–Se–Se 94°) and 4 Cs at 3.74 to 4.25 Å", "Se3": "1 B at 2.04 Å, 1 Se at 2.37 Å (B–Se–Se 92°) and 4 Cs at 3.64 to 4.05 Å"}, "shortest_distances_of_other_pairs_Å": {"Cs–B": 4.21}, "lowest_mixture_of_other_formulas": [{"formula": "Cs3B3Se10", "space_group": "P-1", "share_of_atoms": 0.879, "formation_energy_eV_per_atom": -0.667, "structure_is_from": "the Materials Project"}, {"formula": "Cs4B9Se9", "space_group": "P-1", "share_of_atoms": 0.067, "formation_energy_eV_per_atom": -0.712, "structure_is_from": "the Materials Project"}, {"formula": "Cs3BSe3", "space_group": "P2_1/c", "share_of_atoms": 0.053, "formation_energy_eV_per_atom": -1.138, "structure_is_by_analogy": true}], "energy_above_that_mixture_meV_per_atom": -5}, "measured": ["Measured on CsBSe3 (P21/c): volume 28.56 Å³/atom (diffraction)."], "structure": {"cell": {"a": 7.68, "b": 12.791, "c": 6.173, "beta": 110}, "sites": [["Cs", "4a", 0, 0.1703, 0], ["B", "4a", 0.0524, 0.4807, 0.616], ["Se", "4a", 0.2083, 0.444, 0.9482], ["Se", "4a", 0.3165, 0.0693, 0.5933], ["Se", "4a", 0.4606, 0.1569, 0.9491]], "relaxed_in": "r²SCAN+rVV10", "before_relaxation": {"source": "a calculated one from the Alexandria database", "space_group": "Cc", "cell": {"a": 8.094, "b": 13.134, "c": 6.277, "beta": 110.19}, "sites": [["Cs", "4a", 0, 0.1684, 0], ["B", "4a", 0.0427, 0.482, 0.6075], ["Se", "4a", 0.193, 0.4485, 0.9384], ["Se", "4a", 0.3189, 0.0689, 0.5864], ["Se", "4a", 0.4499, 0.153, 0.9448]]}}, "notes_on_the_results": {"notes": ["Through its 4 Se, B shares corners with 2 B (B–Se–B 99°). That count leaves out Cs.", "The crystal lies 6 meV per atom above another structure of this formula, a measured one (COD 1511083) in space group P2_1/c. That structure has a formation energy of −0.706 eV per atom and 28.2 Å³ per atom, and is listed with 20 atoms in its primitive cell. On its own mesh of k-points, that structure's gap is 2.0 eV in r²SCAN+rVV10.", "No moments survive from a start with parallel spins.", "The band gap is indirect, from a point near k = (0.06, 0, −0.16) to a point near k = (0.14, 0, 0.35). The least direct gap lies at a point near k = (0.06, 0, 0.28). Here k is in the reciprocal axes of the conventional cell."], "on_the_method": {"known_error": "On compounds with a large volume per atom in our tests, it missed measured formation enthalpies by 0.06 eV per atom and volumes by 1.7% on average. Its competing phases and elements may have used any of our builds. Put on one zero, their energies agreed within 0.13 meV per atom in nine of ten, but about one magnetic run in fifty ended in another state."}}, "run_times": {"relaxation_and_ground_state": ["The learned potential PET-MAD, first guess at the structure, which DFT may not use (10 atoms): 7 s on 4 vCPUs (AMD EPYC).", "r²SCAN+rVV10 single point (10 atoms, 30 k-points, spin-polarised): 27 s on 4 vCPUs (Intel Xeon).", "r²SCAN+rVV10 single point (10 atoms, 150 k-points): 15 s on 16 vCPUs (Intel Xeon).", "r²SCAN+rVV10 relaxation (10 atoms, 30 k-points, 6 steps): 17 s on 16 vCPUs (Intel Xeon).", "r²SCAN+rVV10 single point with band energies (10 atoms, 30 k-points, bands at 66 k-points): 16 s on 16 vCPUs (Intel Xeon).", "r²SCAN+rVV10 single point with band energies, 3 runs (10 atoms, 30 k-points): from 18 s to 23 s (both of those: bands at 10 k-points) on 4 vCPUs (Intel Xeon), summing to 61 s.", "Together these used 19 vCPU-minutes."]}}